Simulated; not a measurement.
{"formula": "Sc2AgC", "space_group": "R-3m", "property": "orbital make-up of the electronic states", "method": {"name": "r²SCAN, with Löwdin's projections of the states", "program": "our DFT code", "known_error": "In our tests on 61 crystals, our DFT code and VASP agreed within 0.05 eV on a centre and 1 point on a share nine times in ten, but another choice of orbitals often changes a share by 10 to 60% of itself, and typically moves a centre by 0.1 eV, or by 0.3 for an early metal's d and 0.7 for a metal's p."}, "notes": ["Our DFT code projects the states on free atoms' orbitals, made orthogonal by Löwdin's method, and our own script averages over energy, so counts and shares are approximate.", "A shell's centre is the mean energy of the middle 80% of its filled states, over all its element's atoms, and its marks are the means around their 10% and 90% points. Its count includes its share of the bonds, so a formally empty shell has one too.", "Energies are from the Fermi level, and states are counted down to −12 eV, or −17 for Sc 3d and C 2p. A shell may have gaps between its marks, so its centre is a mean and needn't be a level. Weight in a distant band can pull a mark far out, and the centre too.", "Densities of states are of both spins, and are converged to about 5%, except beside narrow peaks and in dips. Those at the Fermi level are averaged over about 0.1 eV, so beside a steep edge they take in its tail.", "The rest of the states lies in shells that aren't named, such as most elements' outer s, or in no orbital, as between the atoms. Most metals' empty p shells aren't projected on, so their neighbours' counts and shares take in part of that weight.", "The d shell of Sc is wide enough to take in part of the neighbours' states, so its weight in the filled states and at the Fermi level can be too high.", "The remaining notes are on the crystal's structure and ground state.", "r²SCAN can give a metal moments that are too large, or that the real one lacks, and can choose the wrong order."], "structure": {"cell": {"a": 3.331, "c": 21.5}, "sites": [["Sc", "6c", 0, 0, 0.2237], ["Ag", "3a", 0, 0, 0], ["C", "3b", 0, 0, 0.5]], "relaxed_in": "r²SCAN", "starting_structure": "a calculated one from the Alexandria database"}, "values": {"filled_shells": {"Sc 3d": {"electrons_per_atom": 1.7, "centre_eV": null, "lower_mark_eV": null, "upper_mark_eV": -0.3}, "Ag 4d": {"electrons_per_atom": 9.8, "centre_eV": -4.87, "lower_mark_eV": -5.3, "upper_mark_eV": -4.2}, "C 2p": {"electrons_per_atom": 3.5, "centre_eV": -2.25, "lower_mark_eV": -3.5, "upper_mark_eV": -1.5}}, "states_at_the_fermi_level_per_eV_per_atom": 0.42, "mean_states_per_eV_per_atom_in_ranges_from_the_fermi_level": {"−1.5 to 0 eV": 0.41, "−0.3 to 0 eV": 0.55, "0 to 0.3 eV": 0.35, "0 to 1.5 eV": 0.57}, "shares_at_the_fermi_level_percent": {"Sc 3d": 55, "C 2p": 7, "Ag 4d": 3, "the rest": 36}, "states_at_the_fermi_level_per_eV_per_atom_of_its_element": {"Sc 3d": 0.46, "Ag 4d": 0.044, "C 2p": 0.11}}, "ground_state": {"method": "r²SCAN", "program": "our DFT code", "energy_above_hull_meV_per_atom": 54, "magnetic_order": "ferromagnetic", "kind_of_order_is_decided_in_this_method": false}, "notes_on_the_results": {"notes": ["Part of Sc 3d lies far down, among the s bands, which pull its lower mark down to −6.9 eV, and can pull its centre too, which comes out at −2.18 eV, so neither is given as a value.", "Within 1.5 eV of the Fermi level the density of states, per eV and atom and averaged over about 0.1 eV, is highest (1.36) at the lower end of that range. Within 1.5 eV of the Fermi level it is lowest (0.17) at −1.10 eV."]}, "run_times": {"this_property": ["Our DFT code, r²SCAN single point with density of states (4 atoms, 12×12×12 k-mesh, 23×23×23 k-mesh for the density of states, spin-polarised): 62 s on 16 vCPUs (Intel Xeon)."]}}